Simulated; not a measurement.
{"formula": "Sn3S2I2", "space_group": "C2/m", "property": "relaxed structure and formation energy", "method": {"name": "r²SCAN+rVV10", "program": "our DFT code"}, "notes": ["A learned potential took the relaxation's first steps, and DFT finished it. No distortion of lower symmetry was looked for, except any that an order of spins or orbitals brings, so the crystal may be unstable against one.", "The values with spin–orbit coupling rest on a further run, with no atom moved. All the others leave it out. In our tests on six compounds, our DFT code and VASP differed by 0.01 eV per atom on average in the coupling's effect on the formation energy.", "The hull is built from a list of measured and predicted phases of these elements, in the same method. Most of those were relaxed by a learned potential and then loosely by DFT, which in a few left the potential's cell as it was.", "A label such as Sn1 counts that element's sites, in the structure's order.", "Our list of phases has no other structure of this formula, so none was compared."], "caution": "Some of these results are doubtful; see the notes after them.", "structure": {"cell": {"a": 16.664, "b": 4.186, "c": 6.667, "beta": 108.44}, "sites": [["Sn", "2a", 0, 0, 0], ["Sn", "4i", 0.2516, 0, 0.7519], ["S", "4i", 0.164, 0, 0.3377], ["I", "4i", 0.4194, 0, 0.227]], "relaxed_in": "r²SCAN+rVV10", "before_relaxation": {"source": "a calculated one from the Alexandria database", "space_group": "C2/m", "cell": {"a": 16.545, "b": 4.318, "c": 7.438, "beta": 112.45}, "sites": [["Sn", "2a", 0, 0, 0], ["Sn", "4i", 0.2443, 0, 0.7206], ["S", "4i", 0.166, 0, 0.33], ["I", "4i", 0.417, 0, 0.1947]]}}, "values": {"formation_energy_eV_per_atom": -0.469, "energy_above_hull_meV_per_atom": 62, "cohesive_energy_eV_per_atom": 3.25, "band_gap_eV": 1.08, "gap_is_direct": false, "least_direct_gap_eV": 1.21, "density_g_per_cm3": 5.07, "volume_Å3_per_atom": 31.51, "magnetic_order": "none", "formation_energy_with_spin_orbit_eV_per_atom": -0.455, "band_gap_with_spin_orbit_eV": 1.02, "least_direct_gap_with_spin_orbit_eV": 1.14, "dimensions_of_bonding": 3, "is_polar": false, "nearest_neighbours_Å": {"Sn–S": 2.68, "Sn–I": 3.12}, "neighbours": {"Sn1": "2 S at 2.94 Å and 4 I at 3.12 Å [SnS₂I₄ octahedron, angles 84 to 96°]", "Sn2": "3 S (1 at 2.68 and 2 at 2.69 Å) and 3 I (1 at 3.50 and 2 at 3.57 Å)", "S": "4 Sn (1 at 2.68, 2 at 2.69 and 1 at 2.94 Å)", "I": "5 Sn (2 at 3.12, 1 at 3.50 and 2 at 3.57 Å, the nearest two 84° apart)"}, "shortest_distances_of_other_pairs_Å": {"Sn–Sn": 3.93}, "lowest_mixture_of_other_formulas": [{"formula": "Sn2SI2", "space_group": "Pnma", "share_of_atoms": 0.714, "formation_energy_eV_per_atom": -0.536, "structure_is_from": "the Materials Project"}, {"formula": "SnS", "space_group": "Pnma", "share_of_atoms": 0.286, "formation_energy_eV_per_atom": -0.522, "structure_is_from": "the Materials Project"}], "energy_above_that_mixture_meV_per_atom": 62}, "notes_on_the_results": {"notes": ["Through its 2 S and 4 I, Sn1 shares edges with 8 Sn, and corners with 6 Sn (Sn–S/I–Sn 149 to 152°). Through its 3 S and 3 I, Sn2 shares edges with 9 Sn, and corners with 3 Sn (Sn–S/I–Sn 149 to 152°).", "The formation energy is relative to grey Sn, orthorhombic S₈ and solid I₂.", "No moments survive from a start with parallel spins.", "The band gap is indirect, from a point near k = (0.61, 0, 0.11) to the zone-boundary point k = (1, 0, −0.5). The least direct gap lies at a point near k = (0.61, 0, 0.11). Here k is in the reciprocal axes of the conventional cell.", "At its size, the gap in r²SCAN+rVV10 is typically 20 to 40% too narrow, by our tests, and can be under half the real one."], "on_the_method": {"known_error": "On compounds with a large volume per atom in our tests, it missed measured formation enthalpies by 0.06 eV per atom and volumes by 1.7% on average. Its competing phases and elements may have used any of our builds. Put on one zero, their energies agreed within 0.13 meV per atom in nine of ten, but about one magnetic run in fifty ended in another state."}}, "run_times": {"relaxation_and_ground_state": ["The learned potential PET-MAD, first guess at the structure, which DFT may not use (7 atoms): 12 s on 4 vCPUs (Intel Xeon).", "Our DFT code, r²SCAN+rVV10 single point, 2 runs (7 atoms): 5 s (36 k-points) and 18 s (48 k-points, spin-polarised) on 4 vCPUs (Intel Xeon).", "Our DFT code, r²SCAN+rVV10 relaxation (7 atoms, 48 k-points, 10 steps): 41 s on 4 vCPUs (Intel Xeon).", "Our DFT code, r²SCAN+rVV10 relaxation (7 atoms, 200 k-points, 8 steps): 22 s on 16 vCPUs (Intel Xeon).", "Our DFT code, r²SCAN+rVV10 single point with band energies (7 atoms, 48 k-points, bands at 90 k-points): 8 s on 16 vCPUs (Intel Xeon).", "Our DFT code, r²SCAN+rVV10 single point with band energies, 2 runs (7 atoms, 48 k-points): 6 s (bands at 22 k-points) and 11 s (bands at 39 k-points) on 4 vCPUs (Intel Xeon).", "Our DFT code, r²SCAN+rVV10+SOC single point with band energies (7 atoms, 36 k-points, bands at 12 k-points): 7 s on 16 vCPUs (Intel Xeon).", "Together these used 16 vCPU-minutes."]}}